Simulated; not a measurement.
{"formula": "MgPd2Sn", "space_group": "P4/mmm", "property": "plasma frequency and Fermi velocity", "method": {"name": "r²SCAN", "program": "The DFT code and BoltzTraP2 26.3.1", "known_error": "In our tests on 28 metals, its plasma frequencies missed the measured ones by 13% in the median and were mostly too high, most of all in the magnets Fe and FeSn, at 1.7 and 2.6 times the measured."}, "notes": ["BoltzTraP2 interpolated the bands from 294 irreducible k-points. The sums over the Fermi surface are at 300 K, without spin–orbit coupling. The plasma frequency is Drude's, unscreened. All electrons are taken to have one mean free path λ, which isn't calculated. Correlations that make electrons heavier are left out."], "values": {"plasma_frequency_eV": 7.33, "rms_fermi_velocity_1e5_m_per_s": 10.6, "resistivity_times_mean_free_path_1e-16_ohm_m2": 9.95, "lowest_plasma_frequency_eV": 7.06, "highest_plasma_frequency_eV": 7.83, "resistivity_times_mean_free_path_along_best_axis_1e-16_ohm_m2": 9.12, "resistivity_times_mean_free_path_along_worst_axis_1e-16_ohm_m2": 10.4}, "structure": {"cell": {"a": 4.465, "c": 3.368}, "sites": [["Mg", "1a", 0, 0, 0], ["Pd", "2e", 0, 0.5, 0.5], ["Sn", "1c", 0.5, 0.5, 0]], "relaxed_in": "r²SCAN", "starting_structure": "a calculated one from the Open Quantum Materials Database"}, "ground_state": {"method": "r²SCAN", "program": "dft", "energy_above_hull_meV_per_atom": 32, "magnetic_order": "none"}, "notes_on_the_results": {"notes": ["The plasma frequency is 7.06 eV in the ab plane and 7.83 along c, with a root mean square of 7.33. On their own k-mesh, these sums have 0.31 states per eV and atom at the Fermi level.", "The resistivity times λ is 10.4 × 10⁻¹⁶ Ω m² in the ab plane and 9.12 along c, with a harmonic mean of 9.95.", "The remaining notes are on the crystal's structure and ground state.", "The crystal lies 32 meV per atom above another structure of this formula, one from the Materials Project in space group Fm-3m."]}, "run_times": {"this_property": ["r²SCAN single point with band energies, 3 runs (4 atoms, 686 k-points): from 10 s (bands at 120 k-points) to 21 s (bands at 320 k-points) on 4 vCPUs (Intel Xeon), summing to 43 s.", "BoltzTraP2, band interpolation and Boltzmann transport, 2 runs (4 atoms): 6 s (3 bands, 120 irreducible k-points) and 8 s (4 bands, 294 irreducible k-points) on 4 vCPUs (AMD EPYC).", "Together these used 3.8 vCPU-minutes."]}}